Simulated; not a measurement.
{"formula": "CrNbO4", "space_group": "Pbcn", "property": "refractive index and optical absorption", "method": {"name": "r²SCAN+U by independent particles, moved to HSE06's gap, without excitons, local fields, phonons or spin–orbit coupling", "program": "dft", "known_error": "We have no test on magnets, and in our tests on 54 other crystals with direct gaps over 1.2 eV, it missed the refractive index measured below the gap by 3% on average."}, "notes": ["In a magnet one shift for all transitions is crude, and those within an ion's own shell, which colour many such crystals, are missing.", "The onsets share the error of HSE06's gap. In our tests on 44 magnetic insulators of 3d metals, HSE06 missed the measured gap, mostly an edge of absorption, by 0.7 eV on average, and was usually too wide.", "The remaining notes are on the crystal's structure and ground state.", "In our tests on oxides, the gap in r²SCAN with a U missed measured ones by 0.5 eV on average, and was about as often too wide as too narrow.", "r²SCAN+U can choose the wrong magnetic order, or give one to a crystal that really has none."], "structure": {"cell": {"a": 4.659, "b": 5.579, "c": 9.946}, "sites": [["Cr", "4a", 0, 0, 0], ["Nb", "4c", 0, 0.3449, 0.25], ["O", "8d", 0.2172, 0.2689, 0.0867], ["O", "8d", 0.2232, 0.0394, 0.3338]], "relaxed_in": "r²SCAN+U (U = 1 eV on Cr)", "starting_structure": "a calculated one from the Alexandria database"}, "values": {"refractive_index_at_long_wavelengths": 2.29, "electronic_permittivity": 5.25, "refractive_index_at_589_nm": 2.37, "refractive_index_at_589_nm_by_polarisation": {"along a": 2.42, "along b": 2.26, "along c": 2.42}, "birefringence_at_long_wavelengths": 0.148, "birefringence_at_589_nm": 0.164, "abbe_number": 22, "onset_of_direct_absorption_at_1_per_μm_eV": 3.69, "onset_above_band_gap_eV": 0.18, "onset_of_direct_absorption_at_10_per_μm_eV": 4.24, "direct_absorption_at_589_nm_per_μm": 0, "efficiency_of_an_ideal_solar_cell_0.5_μm_thick_by_direct_absorption_percent": 0.6}, "ground_state": {"method": "r²SCAN+U", "program": "dft", "energy_above_hull_meV_per_atom": 0, "magnetic_order": "ferromagnetic"}, "notes_on_the_results": {"notes": ["Every transition is moved up by 1.30 eV, which makes the least direct gap 3.64 eV, as in HSE06. The band gap in HSE06 is 3.52 eV, and without phonons nothing is absorbed between the two.", "The transition across r²SCAN+U's least direct gap, at Γ, is forbidden or nearly so: its Kane energy 2|p|²/m is under 0.01 eV. The first transition at that point whose mean Kane energy is 1 eV or more lies 1.59 eV higher.", "Some polarisation reaches 1 per μm at 3.68 eV, and at 3.76 eV all of them do, a spread of 0.09 eV. By axis, it is first reached at 3.68 eV along a, 3.76 eV along b and 3.69 eV along c.", "Up to 11 eV, the mean ε₂, smoothed by 0.1 eV, has a peak of 8.2 at 7.1 eV."]}, "run_times": {"this_property": ["HSE06 single point with band energies (24 atoms, 32 k-points, bands at 4 k-points, spin-polarised): 2.3 min on 16 vCPUs (Intel Xeon).", "r²SCAN+U single point with independent-particle optics (24 atoms, 168 k-points, 84-point k-mesh for the optics, 210 bands, k·p interpolation between the k-points, spin-polarised): 2.2 min on 16 vCPUs (AMD EPYC).", "r²SCAN+U single point with independent-particle optics (24 atoms, 168 k-points, 1 k-point for the optics, 73 empty bands, spin-polarised): 75 s on 16 vCPUs (Intel Xeon).", "Together these used 93 vCPU-minutes."]}}